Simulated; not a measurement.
{"formula": "KNa2PuO5", "space_group": "Immm", "property": "relaxed structure and formation energy", "method": {"name": "r²SCAN+U (U = 1 eV on Pu)", "program": "dft", "known_error": "On 18 oxides and halides of Np and Pu in our tests, each left out of the fit of its elements' energies, it missed measured formation enthalpies by 0.04 eV per atom on average, but, partly against estimated enthalpies, it put some halides 0.05 to 0.27 too low."}, "notes": ["A learned potential took the relaxation's first steps, and DFT finished it. No distortion of lower symmetry was looked for, except any that an order of spins or orbitals brings, so the crystal may be unstable against one.", "The values with spin–orbit coupling rest on a further run, with no atom moved and the spins started along c. All the others leave it out.", "The hull is built from a list of measured and predicted phases of these elements, in the same method. Most of those were relaxed by a learned potential and then loosely by DFT, which in a few left the potential's cell as it was.", "The energies of the metals with a U, and of O₂, F₂ and Cl₂, each have a shift that is fitted to measured formation enthalpies.", "The density takes Pu's mass number as 244.", "A label such as O1 counts that element's sites, in the structure's order.", "The formation energy is relative to bcc K, bcc Na, Pu's fitted energy and O₂'s fitted energy.", "Our list of phases has no other structure of this formula, so none was compared.", "The moments on plutonium are the spins alone, without the orbital moment, which opposes the spin and is usually as large or larger. The real moments on plutonium, and their order, may be quite different, or they may vanish.", "Plutonium has no stable isotope, so this crystal is radioactive.", "Its gap is called direct or indirect in the zone of the magnetic cell, which is twice as large as the crystal's primitive cell and folds its bands.", "The formation energy isn't corrected for spin–orbit coupling.", "In our tests on NpO₂ and PuO₂, the gap in r²SCAN+U was 0.9 to 1.4 eV too narrow (against the measured gaps in McCleskey et al., J. Appl. Phys. 113, 013515, 2013).", "With spin–orbit coupling a gap in r²SCAN+U is usually too narrow, so it needn't be nearer the real one than the gap without.", "r²SCAN+U can choose the wrong magnetic order, or give one to a crystal that really has none."], "caution": "Some of these results are doubtful; see the notes after them.", "values": {"formation_energy_eV_per_atom": -2.212, "energy_above_hull_meV_per_atom": 35, "band_gap_eV": 2.1, "gap_is_direct": false, "least_direct_gap_eV": 2.14, "density_g_per_cm3": 4.94, "volume_Å3_per_atom": 15.28, "magnetic_order": "antiferromagnetic", "kind_of_order_is_decided_in_this_method": true, "net_moment_μB_per_formula_unit": 0.0, "band_gap_with_spin_orbit_eV": 1.52, "dimensions_of_bonding": 3, "is_polar": false, "nearest_neighbours_Å": {"Pu–O": 1.92, "Na–O": 2.29, "K–O": 2.96}, "neighbours": {"K": "10 O (2 at 2.96 and 8 at 3.02 Å)", "Na": "7 O (2 at 2.29, 1 at 2.40 and 4 at 2.74 Å)", "Pu": "6 O (4 at 1.92 and 2 at 2.15 Å) [PuO₆ octahedron, uneven bonds]", "O1": "2 Pu at 2.15 Å (180° apart), 2 Na at 2.40 Å and 2 K at 2.96 Å", "O2": "1 Pu at 1.92 Å, 3 Na (1 at 2.29 and 2 at 2.74 Å) and 2 K at 3.02 Å"}, "shortest_distances_of_other_pairs_Å": {"Na–Pu": 3.23, "K–Pu": 3.66, "K–Na": 3.69, "Na–Na": 3.7}, "lowest_mixture_of_other_formulas": [{"formula": "Na5PuO6", "space_group": "C2/m", "share_of_atoms": 0.476, "formation_energy_eV_per_atom": -2.155, "structure_is_by_analogy": true}, {"formula": "K4NaPu3O12", "space_group": "I4/mmm", "share_of_atoms": 0.476, "formation_energy_eV_per_atom": -2.46, "structure_is_from": "Alexandria"}, {"formula": "KO2", "space_group": "Immm", "share_of_atoms": 0.048, "formation_energy_eV_per_atom": -1.043, "structure_is_by_analogy": true}], "energy_above_that_mixture_meV_per_atom": 35}, "structure": {"cell": {"a": 4.306, "b": 5.911, "c": 10.807}, "sites": [["K", "2a", 0, 0, 0], ["Na", "4j", 0.5, 0, 0.2775], ["Pu", "2c", 0.5, 0.5, 0], ["O", "2d", 0.5, 0, 0.5], ["O", "8l", 0, 0.2262, 0.3728]], "relaxed_in": "r²SCAN+U (U = 1 eV on Pu)", "before_relaxation": {"source": "a calculated one from the Alexandria database", "space_group": "Immm", "cell": {"a": 4.325, "b": 6.02, "c": 11.015}, "sites": [["K", "2a", 0, 0, 0], ["Na", "4j", 0.5, 0, 0.2764], ["Pu", "2c", 0.5, 0.5, 0], ["O", "2d", 0.5, 0, 0.5], ["O", "8l", 0, 0.2255, 0.3734]]}}, "notes_on_the_results": {"notes": ["Through its 7 O, Na shares faces with 2 Pu, edges with 6 Na, and corners with 1 Na and 2 Pu. Through its 6 O, Pu shares faces with 4 Na, and corners with 4 Na and 2 Pu (Pu–O–Pu 180°). That count leaves out K.", "Occupations of the f shells' natural orbitals, out of 1 for each spin, with U = 1 eV on Pu: Pu, majority 0.99, 0.57, 0.56, 0.35, 0.25, 0.23, 0.22 and minority 0.45 × 2, 0.24, 0.23, 0.21 × 2, 0.00. These 5f orbitals are found without spin–orbit coupling, which would mix them, so the real states are combinations of them.", "The electrons with a U may settle in several states, and this is the lowest that a search found in this cell."]}, "run_times": {"relaxation_and_ground_state": ["The learned potential PET-OMat, first guess at the structure, which DFT may not use (9 atoms): 7 s on 4 vCPUs (AMD EPYC).", "r²SCAN+U single point, 13 runs: from 14 s (9 atoms, 80 k-points, light settings) to 68 s (9 atoms, 432 k-points, spin-polarised) on 4 vCPUs (Intel Xeon), summing to 8.4 min.", "r²SCAN+U single point, 2 runs (spin-polarised): 22 s (9 atoms, 72 k-points) and 45 s (18 atoms, 216 k-points) on 16 vCPUs (Intel Xeon).", "r²SCAN+U search for the lowest filling of the orbitals, 2 runs (spin-polarised, light settings): 32 s (18 atoms, 12 k-points) and 1.8 min (9 atoms, 32 k-points) on 4 vCPUs (Intel Xeon).", "r²SCAN+U relaxation (9 atoms, 72 k-points, spin-polarised, 7 steps): 1.9 min on 4 vCPUs (Intel Xeon).", "r²SCAN+U single point with band energies, 2 runs (18 atoms, 216 k-points, spin-polarised): 48 s (bands at 28 k-points) and 56 s (bands at 77 k-points) on 16 vCPUs (Intel Xeon).", "r²SCAN+U single point with band energies (18 atoms, 3×3×3 k-mesh, bands at 10 k-points, spin-polarised): 53 s on 4 vCPUs (Intel Xeon).", "r²SCAN+U+SOC single point with band energies, 2 runs (18 atoms, 3×3×3 k-mesh): 77 s (bands at 10 k-points) and 11 min (with a search for the band edges over many further k-points) on 16 vCPUs (Intel Xeon).", "Together these used 4.8 vCPU-hours."]}}